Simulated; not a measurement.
{"formula": "Ba5Pb3", "space_group": "I4/mcm", "property": "optical response and colour of a metal", "method": {"name": "r²SCAN", "program": "dft", "known_error": "In our tests on 21 metals, its reflectance near 633 nm missed the measured one by 4 percentage points in the median, but by 19 to 28 in copper, TiN and AuAl₂, and in an earlier test by 38 in VN."}, "notes": ["The spectrum is that of independent particles, without local fields or spin–orbit coupling. The free electrons' damping isn't calculated, but taken as 0.1 eV. The transitions between bands are smeared by 0.1 eV, and their lifetimes, which would smooth peaks and dips, are left out.", "A reflectance is a flat surface's at normal incidence, and the colour is that of its mirror reflection in daylight. They and ε are means over polarisations. The film is free-standing and has that mean ε, and the sunlight is AM1.5G. The sphere is far smaller than the wavelength, and a value for a range is a mean over photon energy."], "caution": "Some of these results are doubtful; see the notes after them.", "values": {"unscreened_plasma_energy_of_free_electrons_eV": null, "polarisation_of_plasmon_and_onset": "none, as they are those of the mean ε", "lowest_plasmon_eV": null, "interband_onset_eV": null, "reflectance_percent": {"450 nm": 43, "550 nm": 45, "633 nm": 49, "650 nm": 48}, "permittivity_at_633_nm": {"ε1": 4.3, "ε2": 18}, "interband_ε2": {"0.5 eV": 8.5, "0.75 eV": 11, "1 eV": 13, "1.25 eV": 12, "1.5 eV": 16, "2 eV": 18, "3 eV": 9.3, "5 eV": 4.1}, "colour_CIELAB": {"L*": 73, "a*": 2, "b*": 3, "C*": 4}, "sunlight_absorbed_by_an_opaque_piece_percent": 56, "daylight_through_a_10_nm_film_percent": 31, "width_of_hyperbolic_range_eV": 0.0, "absorption_of_a_small_sphere_in_water_um2_per_um3": {"400 to 700 nm": 19, "700 to 1350 nm": 4.1}, "mean_interband_ε2_from_800_to_2500_nm": 12}, "structure": {"cell": {"a": 9.151, "c": 17.33}, "sites": [["Ba", "4c", 0, 0, 0], ["Ba", "16l", 0.1785, 0.6785, 0.1414], ["Pb", "4a", 0, 0, 0.25], ["Pb", "8h", 0.3811, 0.8811, 0]], "relaxed_in": "r²SCAN", "starting_structure": "a calculated one from the Materials Project"}, "ground_state": {"method": "r²SCAN", "program": "dft", "energy_above_hull_meV_per_atom": 20, "magnetic_order": "none"}, "notes_on_the_results": {"notes": ["In this method it is a semimetal, whose few free carriers depend on how the Fermi level is smeared. Their plasma energy comes out about 1.0 eV (1.1 across c and 0.7 along c), which is too rough to count as a value, and the plasmon gets none either.", "Up to 8 eV, the mean ε₂ of the transitions between bands has a local peak of 19 at 1.8 eV. It is already over 1 at 0.3 eV, the lowest energy that is looked at, so no onset is given.", "The absorption of a small sphere of it in water has no strong, clear peak between 0.5 and 5 eV, but rises to 118 μm² per μm³ by 5 eV. The sphere's plasmon needs ε₁ near −3.5 and a small ε₂.", "From 2.50 eV to 2.88 eV, ε₁ is negative for one polarisation and positive for another, and that is the widest of several such stretches. But to count as hyperbolic it has to be larger in size than ε₂ in both, and no such range is 0.05 eV wide. Within that stretch it comes nearest at 2.72 eV, where ε is 1.4 + 11i across c and −0.78 + 10i along c.", "The remaining notes are on the crystal's structure and ground state.", "Only estimates put some other structures of this formula higher, so one may still be lower. They rest partly on a stored DFT result in the DFT code's r²SCAN+rVV10, shifted by a fit to the scale of the DFT code's r²SCAN, and partly on a structure that a learned potential relaxed, and DFT didn't.", "Spin–orbit coupling takes the ground state's density of states at the Fermi level from 0.21 to 0.33 per eV per atom."]}, "run_times": {"this_property": ["r²SCAN single point with independent-particle optics (16 atoms, 5×5×5 k-mesh, 237 empty bands): 54 min on 16 vCPUs (AMD EPYC)."]}}